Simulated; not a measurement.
{"material": "amorphous Ge₄₂Se₅₈", "nominal_atomic_percent": {"Ge": 42.0, "Se": 58.0}, "how_its_cells_were_made": "A learned potential (a NEP) cooled 6 melts of about 100 atoms (starting temperature 1200 K) at 0.7 K/ps, under 0.3 GPa, and another, PET-MAD, annealed them. VASP, in r²SCAN+rVV10 without spin, then relaxed each glass's atoms and volume at 0 K. The melts were cooled under a load, which was chosen to bring six trial glasses near their measured densities. So fast a quench leaves more disorder than a real glass has, and the composition may really crystallise or unmix.", "cell": "Number 6 of 6. One cell's values scatter about the glass's.", "atoms_in_the_cell": {"Ge": 42, "Se": 58}, "structure": {"method": "A learned potential's quench, last relaxed in r²SCAN+rVV10 by our DFT code.", "cubic_cell_side_angstrom": 14.101, "positions_angstrom": {"Ge": [[3.82, 10.14, 1.89], [2.56, 2.39, 9.08], [1.02, 2.15, 3.7], [2.97, 5.91, 10.05], [10.24, 10.94, 5.14], [13.43, 11.46, 10.65], [11.41, 6.95, 0.2], [7.14, 10.7, 3.65], [4.36, 3.01, 12.02], [5.31, 5.43, 3.43], [7.98, 13.71, 8.96], [10.37, 13.36, 12.56], [6.54, 4.81, 0.3], [9.02, 0.4, 3.72], [2.84, 4.84, 2.99], [13.44, 13.43, 0.32], [0.17, 13.89, 10.29], [7.29, 6.92, 2.49], [12.78, 5.55, 11.76], [3.6, 2.64, 5.55], [0.93, 10.36, 13.74], [4.34, 10.56, 11.19], [7.26, 1.42, 0.81], [1.01, 11.8, 3.09], [7.21, 10.3, 10.79], [7.47, 2.63, 6.01], [9.24, 7.3, 11.55], [10.83, 1.68, 8.47], [13.25, 6.33, 3.16], [5.52, 6.68, 10.97], [1.25, 8.96, 5.26], [6.7, 13.08, 13.11], [13.51, 9.12, 12.06], [10.21, 5.35, 8.88], [1.51, 9.57, 8.95], [10.95, 3.18, 5.09], [13.18, 1.66, 11.54], [0.41, 3.83, 11.34], [2.98, 8.44, 3.54], [8.12, 8.01, 8.32], [11.59, 13.35, 7.93], [6.6, 11.43, 7.02]], "Se": [[5.19, 6.61, 1.0], [8.45, 11.5, 12.78], [2.32, 0.86, 10.84], [0.88, 4.13, 8.99], [6.93, 0.67, 4.79], [5.43, 11.62, 4.94], [8.57, 9.17, 4.7], [4.78, 7.47, 4.71], [6.94, 6.1, 9.05], [1.5, 8.15, 10.87], [0.11, 9.97, 1.9], [6.84, 8.28, 12.29], [12.86, 1.57, 13.92], [1.91, 6.87, 2.17], [8.9, 11.98, 7.17], [3.55, 1.29, 3.71], [11.76, 11.84, 13.97], [10.31, 8.72, 13.24], [5.71, 13.23, 8.25], [2.45, 4.87, 12.33], [5.5, 3.98, 6.15], [0.75, 11.32, 5.39], [11.11, 7.42, 2.45], [4.6, 3.49, 9.55], [6.22, 9.99, 1.59], [8.8, 4.13, 4.79], [1.95, 4.37, 5.24], [2.56, 8.38, 7.21], [9.36, 9.31, 9.9], [13.71, 0.48, 8.07], [13.45, 10.39, 8.44], [10.9, 0.74, 5.11], [9.12, 12.14, 3.13], [6.33, 13.44, 1.35], [8.62, 5.3, 1.18], [7.47, 1.18, 12.55], [5.53, 2.94, 1.34], [6.13, 9.21, 7.79], [13.4, 7.63, 5.32], [13.74, 13.72, 2.7], [8.23, 2.14, 8.26], [2.77, 1.12, 7.13], [4.71, 12.87, 11.94], [13.75, 6.92, 13.58], [12.42, 3.91, 3.48], [9.82, 7.05, 7.02], [11.03, 2.49, 10.75], [10.97, 4.86, 13.18], [11.16, 12.35, 10.27], [6.48, 4.55, 12.05], [3.22, 12.37, 2.41], [2.74, 11.5, 9.59], [9.42, 1.68, 1.77], [11.76, 3.64, 7.32], [1.36, 12.74, 13.45], [12.06, 6.78, 9.86], [3.2, 9.48, 13.75], [1.53, 3.42, 1.61]]}}, "density": {"method": "The volume that VASP's r²SCAN+rVV10 gave after the learned potential's quench.", "known_error": "It was about 4% under the measured density in 32 chalcogenide glasses and films.", "g_per_cm3": 4.52}, "thermal_conductivity": {"method": "Calculated by the harmonic theory of Allen and Feldman, in r²SCAN+rVV10 without spin, by our plane-wave PAW DFT code. That relaxed the cell's atoms again at its volume, to 0.003 eV/Å, and found its force constants by perturbation theory, at 300 eV and Γ. They were interpolated to 4×4×4 wavevectors, with the long-ranged forces of the Born charges. A mode's diffusivity sums its couplings to the others by the heat flux, and we gave that sum's delta function a Gaussian's standard deviation of 0.4 meV, which is four spacings of the lower half of the modes. The modes have Bose–Einstein statistics, and the structure is frozen at every temperature. Anharmonicity, the long free paths of sound waves, any electrons' heat and a film's interfaces are left out.", "known_error": "It usually reads low, and it failed its check on changes. For about 35 chalcogenide glasses and films at room temperature, it gave a median of about 0.75 of the measured value, and 0.6 to 1.15 for eight in ten. Most bulk selenides read about 0.7, as did Ge₂Sb₂Te₅, the best-measured film, while one laboratory's films and two Te-rich glasses mostly read high. It followed the changes among bulk Ge–Ga–Se glasses, but among like tellurides it did worse than assuming none. Other temperatures are unchecked, and many such glasses soften or crystallise below 600 K.", "at_300_k_w_per_m_k": 0.183, "along_x_y_and_z_at_300_k_w_per_m_k": [0.176, 0.192, 0.18], "by_temperature_w_per_m_k": {"100 K": 0.161, "150 K": 0.173, "200 K": 0.179, "250 K": 0.181, "300 K": 0.183, "400 K": 0.184, "500 K": 0.185, "600 K": 0.186}}, "dielectric_response": {"method": "Perturbation theory in r²SCAN+rVV10 by our DFT code, on one shifted k-point, with the ions' part from the harmonic modes at Γ. One soft mode can dominate that part in a cell.", "known_error": "These weren't checked against measurements, and defect levels in a quenched cell's gap can inflate them. In 99 chalcogenide cells the electronic constant was a median 6% above that of a method in VASP, and the static one 9%. In this cell, the program warned that the k-points may be too few for this response.", "electronic_dielectric_constant": 8.66, "static_dielectric_constant": 16.8, "mean_born_charges_e": {"Ge": 2.27, "Se": -1.64}}, "run_times": ["r²SCAN+rVV10 relaxation, perturbation theory with a field and Allen–Feldman sums in our DFT code (100 atoms): 1,031 s on 16 vCPUs (AMD EPYC)."]}